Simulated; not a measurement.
{"formula": "Cd3ZnTe4", "space_group": "I-42m", "property": "point defect", "of": {"defect": "interstitial H"}, "method": {"name": "DD-RSH-CAM supercell at one k-point, with the atoms held where r²SCAN+rVV10 left them after a search in PBEsol, and corrected for its size", "program": "VASP 6.6.1, with our DFT code for the band gap and the permittivities, and pydefect 0.10.1 for the correction", "known_error": "Hydrogen's levels were 0.13 eV from measured ones on average in eight semiconductors."}, "notes": ["Charges from +1 to −1 were calculated, in a supercell of 48 atoms whose images lie 12.0 Å apart. There, at one mean-value k-point, away from Γ, VASP relaxed ten defect structures with PBEsol, and then, with r²SCAN+rVV10, the best at each charge that the defect held. A relaxation stops, often at its first step in the second functional, once it is predicted to gain under 4 meV more in the first or 8 meV in the second, and that gain is counted. One that runs out of steps may have up to 50 meV left. The size correction (after Kumagai and Oba) uses a static permittivity of 10.4 to 10.5 by axis.", "VASP then ran DD-RSH-CAM on four of the defect's structures and on the perfect cell, with the atoms held. Those are the states that were stable in r²SCAN or might become so, and the hybrid hasn't tested any other charge. The valence-band top is the perfect cell's highest level, moved by r²SCAN's step from its k-point to the true top, and the gap of 2.1 eV is DD-RSH-CAM's by our DFT code. These values leave out spin–orbit coupling, which narrows the ground state's gap by 0.27 eV. DD-RSH-CAM's share of exact exchange falls from 100% at short range to 13% at long range, which is the inverse of the crystal's electronic permittivity, and is half way between at 0.4 Å.", "Only its likeliest places were calculated, so a lower one may have been missed. Only the nearest neighbours are listed, so longer bonds may be left out.", "The remaining notes are on the crystal's structure and ground state.", "The gap in r²SCAN+rVV10 is typically 20 to 30% too narrow, by our tests.", "With spin–orbit coupling a gap in r²SCAN+rVV10 is usually too narrow, so it needn't be nearer the real one than the gap without."], "values": {"host_band_gap_eV": 2.12, "stable_charges": [1, -1], "transition_levels": [{"charges": "+1/-1", "above_valence_band_eV": 1.35, "below_conduction_band_eV": 0.77}]}, "structure": {"cell": {"a": 6.409, "c": 12.79}, "sites": [["Cd", "2a", 0, 0, 0], ["Cd", "4d", 0, 0.5, 0.25], ["Zn", "2b", 0, 0, 0.5], ["Te", "8i", 0.2377, 0.2377, 0.3803]], "relaxed_in": "r²SCAN+rVV10", "starting_structure": "a calculated one from the Alexandria database"}, "ground_state": {"method": "r²SCAN+rVV10", "program": "our DFT code", "energy_above_hull_meV_per_atom": 4, "magnetic_order": "none"}, "notes_on_the_results": {"notes": ["As the Fermi level rises through the gap, the defect's charge goes from +1 to −1. (+1/−1) lies 1.35 eV above the valence-band top and 0.77 eV below the conduction-band bottom. It takes more than one electron at once (negative U), and there the charge 0 lies 0.52 eV higher.", "Counting from the valence-band top, the study from r²SCAN+rVV10's energies, in HSE06's gap of 1.7 eV, has (+1/−1) at 1.01 eV. That puts (+1/−1) 0.70 eV below HSE06's conduction-band bottom.", "At a charge of +1, it has 1 Te at 1.69 Å. At a charge of −1, it has 1 Zn at 1.62 Å, and one Zn atom has moved 1.4 Å towards it."]}, "run_times": {"this_property": ["Our DFT code, r²SCAN DFPT permittivity and Born charges with their ground state (8 atoms, 5×5×5 k-mesh, 7×7×7 k-mesh for the density and further k-points of its own for the field's response): 1.8 min on 4 vCPUs (AMD EPYC).", "Our DFT code, RPA@r²SCAN dielectric matrix at one q-point with its ground state (8 atoms, 4 k-points, 1,096 empty bands, 150 eV screening cutoff): 28 s on 16 vCPUs (AMD EPYC).", "Our DFT code, DD-RSH-CAM single point (8 atoms, 75 k-points): 62 s on 16 vCPUs (AMD EPYC).", "Our DFT code, r²SCAN single point, 2 runs (8 atoms): 5 s (32 k-points) and 12 s (147 k-points) on 4 vCPUs (Intel Xeon).", "Our DFT code, r²SCAN single point with band energies, 3 runs (8 atoms): from 6 s (32 k-points, bands at 3 k-points) to 19 s (32 k-points, bands at 39 k-points) on 4 vCPUs, summing to 40 s.", "Our DFT code, HSE06 single point (8 atoms, 75 k-points): 46 s on 16 vCPUs (Intel Xeon).", "Our DFT code, r²SCAN DFPT Γ-point phonons, permittivity and Born charges with their ground state (8 atoms, 5×5×5 k-mesh, 7×7×7 k-mesh for the density and further k-points of its own for the field's response): 4.1 min on 4 vCPUs (Intel Xeon 6975P-C).", "pydefect, finite-size charge corrections, 17 runs: 2 to 4 s each on 4 vCPUs, summing to 48 s.", "Its runs, timed or not, include those on the perfect crystal, and the semilocal search for the defect's structures."]}}